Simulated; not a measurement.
{"formula": "HgSe", "space_group": "F-43m", "property": "the optical frequencies, with the atoms that move in each", "method": {"name": "lattice dynamics at Γ, starting from the crystal as relaxed in rev-vdW-DF2", "program": "VASP 6.6.1", "run_in": "rev-vdW-DF2", "as_run": ["VASP calculated the vibrations at Γ from displacements in rev-vdW-DF2, for the relaxed crystal."], "in_general": "The harmonic frequencies at the zone centre of the primitive cell are calculated in the ground state's own method and magnetic order, for a metal or an insulator. They leave out the longitudinal shift, anharmonicity and the rest of the zone, so they can't show that a crystal is stable. Against 15 or more crystals' measurements, r²SCAN's and HSE06's highest frequency was typically 2 or 3% off, more if soft. Our DFT code gives the force constants, or VASP the forces on displaced atoms, from which our own scripts take them. The scripts impose the crystal's symmetry and the acoustic sum rule, and find the modes."}, "notes": ["VASP calculated the vibrations at Γ from displacements in rev-vdW-DF2, for the relaxed crystal."], "structure": {"cell": {"a": 6.212}, "sites": [["Hg", "4a", 0, 0, 0], ["Se", "4c", 0.25, 0.25, 0.25]], "relaxed_in": "rev-vdW-DF2", "starting_structure": "a measured one from the Crystallography Open Database"}, "values": {"lowest_optical_vibration_at_Γ_in_cm⁻¹": 117, "highest_vibration_at_Γ_without_the_longitudinal_shift_in_cm⁻¹": 117}, "notes_on_the_results": {"notes": ["Optical vibrations at Γ in cm⁻¹: 117 (×3). Its kinetic energy is 72% Se and 28% Hg.", "Each element's frequency in cm⁻¹, if one of its atoms moved in every primitive cell, all in step, with the other atoms held, as a root mean square over sites and directions: Hg 62 and Se 99. The root mean square of all the frequencies at Γ, with the three acoustic ones as zero, is 83 cm⁻¹."]}, "run_times": {"this_calculation": ["VASP, rev-vdW-DF2 forces in one displaced cell for Γ phonons, 2 runs (2 atoms, 15×15×15 k-mesh): 2.3 min each on 16 vCPUs (AMD EPYC)."]}}